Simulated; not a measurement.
{"formula": "Pd2Au3Zn", "space_group": "P-1", "property": "electric field gradients and quadrupole couplings", "method": {"name": "r²SCAN", "program": "our DFT code", "known_error": "These runs use's own PAW data, which differ from the ground state's."}, "notes": ["The gradients are for atoms at rest. Vzz is the tensor's principal value of largest size. A coupling is the size of eQVzz/h, for the isotope's tabulated quadrupole moment Q (Stone, IAEA, INDC(NDS)-0833, 2021). A site's number counts its element's sites in the structure's order.", "Spin–orbit coupling is left out, which can move the gradients at and beside Au. In our tests it moved some heavy elements' by next to nothing, and Bi's in Bi₂Se₃ by over half."], "caution": "Some of these results are doubtful; see the notes after them.", "values": {"sites": {"Pd1": {"Vzz_1e21_V_per_m2": 3.28, "asymmetry": 0.31, "isotope": "105Pd", "quadrupole_coupling_size_MHz": 52.3, "highest_NQR_line_MHz": 15.4}, "Pd2": {"Vzz_1e21_V_per_m2": 2.59, "asymmetry": 0.25, "isotope": "105Pd", "quadrupole_coupling_size_MHz": 41.3, "highest_NQR_line_MHz": 12.3}, "Au1": {"Vzz_1e21_V_per_m2": -4.5, "asymmetry": 0.91, "Vzz_axis": "at 45° to its shortest bond (to Pd)", "isotope": "197Au", "quadrupole_coupling_size_MHz": 59.6, "highest_NQR_line_MHz": 33.6}, "Au2": {"Vzz_1e21_V_per_m2": -8.17, "asymmetry": 0.45, "Vzz_axis": "at 89° to its shortest bond (to Zn)", "isotope": "197Au", "quadrupole_coupling_size_MHz": 108, "highest_NQR_line_MHz": 55.8}, "Au3": {"Vzz_1e21_V_per_m2": 8.13, "asymmetry": 0.83, "Vzz_axis": "at 48° to its shortest bond (to Zn)", "isotope": "197Au", "quadrupole_coupling_size_MHz": 108, "highest_NQR_line_MHz": 59.6}, "Zn": {"Vzz_1e21_V_per_m2": -1.73, "asymmetry": 0.44, "isotope": "67Zn", "quadrupole_coupling_size_MHz": 5.09, "highest_NQR_line_MHz": 1.47}}}, "structure": {"cell": {"a": 4.936, "b": 6.472, "c": 6.914, "alpha": 113.16, "beta": 91.48, "gamma": 106.63}, "sites": [["Pd", "2i", 0.0782, 0.3835, 0.3065], ["Pd", "2i", 0.2928, 0.6228, 0.0373], ["Au", "2i", 0.1255, 0.1304, 0.8804], ["Au", "2i", 0.1996, 0.8685, 0.4531], ["Au", "2i", 0.4764, 0.1429, 0.2216], ["Zn", "2i", 0.3713, 0.3818, 0.6445]], "relaxed_in": "r²SCAN", "starting_structure": "a calculated one from the Alexandria database"}, "ground_state": {"method": "r²SCAN", "program": "our DFT code", "energy_above_hull_meV_per_atom": 55, "magnetic_order": "none"}, "notes_on_the_results": {"notes": ["By Löwdin's projections in our DFT code, Au1's d orbitals hold 9.75 electrons, and dxy + dx²−y² − (dxz + dyz)/2 − dz² is 0.00, with z along the axis of Vzz; Au2's d orbitals hold 9.77 electrons, and dxy + dx²−y² − (dxz + dyz)/2 − dz² is +0.01, with z along the axis of Vzz; Au3's d orbitals hold 9.76 electrons, and dxy + dx²−y² − (dxz + dyz)/2 − dz² is −0.01, with z along the axis of Vzz. These counts move charge from anions to cations, so they compare only between sites with like neighbours, and to about 0.03 electron. A positive imbalance makes Vzz more positive, but uneven p orbitals, which aren't counted, often outweigh it.", "The gradient at Pd1 and Pd2 is what is left of large parts that cancel. In our repeats of gradients over 0.3 × 10²¹ V/m² that passed our other checks, our DFT code's and VASP's sizes differed by over a quarter at 3 of 36 sites of Pd.", "The gradient at Au1, Au2 and Au3 is less sure than the known error says. Those of linear gold(I) were 11 to 38% too small, and those of square-planar gold(III) up to 1.9 mm/s off, most of all where the measured one is near zero.", "At Pd1, Pd2 and Zn, a coarser mesh of k-points may change the gradient by up to a quarter, or by 0.04 × 10²¹ V/m² where it is small.", "Where the asymmetry is near 1, Vzz's sign and axis say little."]}, "run_times": {"this_property": ["Our DFT code, r²SCAN single point with electric field gradients (12 atoms, 1,053 k-points): 62 s on 16 vCPUs (Intel Xeon).", "Our DFT code, r²SCAN single point with electric field gradients on a coarser k-mesh as a check (12 atoms, 490 k-points): 44 s on 16 vCPUs (Intel Xeon).", "Our DFT code, r²SCAN single point (12 atoms, 490 k-points): 31 s on 16 vCPUs (AMD EPYC).", "Together these used 37 vCPU-minutes."]}}